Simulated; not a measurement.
{"formula": "FeTaTe3", "space_group": "P2_1/m", "property": "band gap", "method": {"name": "HSE06, without phonons or spin–orbit coupling", "program": "dft", "known_error": "In our tests on 44 magnetic insulators of 3d metals, HSE06 missed the measured gap, mostly an edge of absorption, by 0.7 eV on average, and was usually too wide."}, "notes": ["Spin–orbit coupling, which is left out, may narrow or close this gap.", "In our tests on 257 tellurides, it took 0.2 eV off the gap in the median, and up to 0.6.", "HSE06's band edges were sought on its k-mesh, at points where the ground state's bands lie at or near their edges, and where its own levels pointed to a narrower gap. So a place that symmetry doesn't fix is usually taken from those bands, and is only rough.", "HSE06 can open a false gap in a magnetic chalcogenide, pnictide or intermetallic compound of V, Cr, Fe, Co or Ni that is really a metal, or make a real gap far too wide: in one of our tests three times the measured one.", "HSE06 with spin–orbit coupling isn't set up here for magnets.", "Coordinates of k are in the reciprocal axes of the conventional cell.", "The remaining notes are on the crystal's structure and ground state.", "r²SCAN's large moments can open a gap in a chalcogenide or pnictide of Fe, Co or Ni that is really a metal, as FeSe is, though a real gap may also be over twice as wide.", "r²SCAN+rVV10 can choose the wrong magnetic order, or give one to a crystal that really has none."], "values": {"band_gap_eV": 0.28, "gap_type": "indirect", "valence_top_at": "Γ", "conduction_bottom_at": "near k = (0.48, 0.05, 0)", "least_direct_gap_eV": 0.47, "least_direct_gap_at": "Γ", "band_gap_with_spin_orbit_eV": null}, "structure": {"cell": {"a": 7.623, "b": 3.691, "c": 10.413, "beta": 114.04}, "sites": [["Fe", "2e", 0.0339, 0.25, 0.402], ["Ta", "2e", 0.9609, 0.25, 0.8009], ["Te", "2e", 0.2287, 0.25, 0.6782], ["Te", "2e", 0.3237, 0.25, 0.3385], ["Te", "2e", 0.7864, 0.25, 0.0006]], "relaxed_in": "r²SCAN+rVV10", "starting_structure": "a calculated one from the Materials Project"}, "ground_state": {"method": "r²SCAN+rVV10", "program": "dft", "energy_above_hull_meV_per_atom": 0, "band_gap_eV": 0.07, "band_gap_with_spin_orbit_eV": 0.0, "magnetic_order": "antiferromagnetic"}, "run_times": {"this_property": ["HSE06 single point with band energies, 2 runs (10 atoms, 30 k-points, spin-polarised): 3.5 min (bands at 5 k-points) and 4.2 min (bands at 7 k-points) on 16 vCPUs (AMD EPYC).", "PBEsol+U single point (10 atoms, 12 k-points, spin-polarised): 9 s on 4 vCPUs (AMD EPYC).", "HSE06 single point (10 atoms, 30 k-points, spin-polarised): 2.5 min on 16 vCPUs (Intel Xeon).", "Together these used 2.7 vCPU-hours."]}}